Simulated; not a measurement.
{"formula": "KGaGe2F8", "space_group": "P-1", "property": "refractive index and optical absorption", "method": {"name": "r²SCAN+rVV10 by independent particles, moved to HSE06's gap, without excitons, local fields, phonons or spin–orbit coupling", "program": "dft", "known_error": "In our tests on 54 crystals with direct gaps over 1.2 eV, it missed the refractive index measured below the gap by 3% on average, while Abbe numbers were about a quarter too high, and absorption near the edge was often only half the measured."}, "notes": ["The onsets rest on HSE06's gap, which is too narrow in such halides, and leave out excitons, which lower a real edge and so take back part of that error. In our tests on five, that gap lay from 1.5 eV under the measured edge of absorption to 0.3 above it.", "Coordinates of k are in the reciprocal axes of the conventional cell.", "The remaining notes are on the crystal's structure and ground state.", "The gap of a halide in r²SCAN+rVV10 is typically 25 to 35% too narrow, by our tests."], "caution": "The crystal's structure or ground state is in some doubt; see the notes after the results.", "structure": {"cell": {"a": 5.157, "b": 5.045, "c": 7.012, "alpha": 96.06, "beta": 100.1, "gamma": 93.16}, "sites": [["K", "1a", 0, 0, 0], ["Ga", "1b", 0, 0, 0.5], ["Ge", "2i", 0.469, 0.5456, 0.2763], ["F", "2i", 0.0512, 0.2745, 0.3601], ["F", "2i", 0.2643, 0.8233, 0.3776], ["F", "2i", 0.2726, 0.1532, 0.723], ["F", "2i", 0.2841, 0.5963, 0.0387]], "relaxed_in": "r²SCAN+rVV10", "starting_structure": "a calculated one from the Alexandria database"}, "values": {"refractive_index_at_long_wavelengths": 1.6, "electronic_permittivity": 2.56, "refractive_index_at_589_nm": 1.63, "refractive_index_at_589_nm_by_polarisation": {"at 32° from b": 1.57, "at 36° from a": 1.61, "at 8° from c": 1.69}, "birefringence_at_long_wavelengths": 0.098, "birefringence_at_589_nm": 0.116, "abbe_number": 34, "onset_of_direct_absorption_at_1_per_μm_eV": 5.52, "onset_above_band_gap_eV": 0.23, "onset_of_direct_absorption_at_10_per_μm_eV": 5.64, "direct_absorption_at_589_nm_per_μm": 0, "efficiency_of_an_ideal_solar_cell_0.5_μm_thick_by_direct_absorption_percent": 0.0}, "ground_state": {"method": "r²SCAN+rVV10", "program": "dft", "energy_above_hull_meV_per_atom": 78, "magnetic_order": "none"}, "notes_on_the_results": {"notes": ["Every transition is moved up by 0.83 eV, which makes the least direct gap 5.29 eV, as in HSE06. That is also its band gap.", "The transition across r²SCAN+rVV10's least direct gap, at the zone-boundary point k = (0.5, 0, 0), is forbidden or nearly so: its Kane energy 2|p|²/m is under 0.01 eV. The first transition at that point whose mean Kane energy is 1 eV or more lies 0.35 eV higher.", "Some polarisation reaches 1 per μm at 5.47 eV, and at 5.75 eV all of them do, a spread of 0.28 eV. The first polarisation lies at 10° from c and the last at 19° from b, 87° apart.", "Up to 12 eV, the mean ε₂, smoothed by 0.1 eV, has peaks of 2.7 at 5.8 eV, 2.5 at 7.6 eV and 2.2 at 8.9 eV.", "The remaining notes are on the crystal's structure and ground state.", "The crystal's relaxation moved far from the starting structure.", "The crystal's strongest bonds, judged by their lengths, formed layers before its relaxation, and now form a three-dimensional network."]}, "run_times": {"this_property": ["HSE06 single point with band energies (12 atoms, 36 k-points, bands at 4 k-points): 20 s on 16 vCPUs (Intel Xeon).", "r²SCAN+rVV10 single point with independent-particle optics (12 atoms, 96 k-points, 91 bands, k·p interpolation between the k-points): 51 s on 4 vCPUs (Intel Xeon).", "r²SCAN+rVV10 single point with independent-particle optics (12 atoms, 96 k-points, 1 k-point for the optics, 22 empty bands): 9 s on 16 vCPUs (AMD EPYC).", "Together these used 11 vCPU-minutes."]}}